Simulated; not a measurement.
{"formula": "W3MoS8", "space_group": "P-6m2", "property": "Bader charges", "method": {"name": "r²SCAN+rVV10, with Bader's analysis of the density", "program": "our DFT code", "known_error": "In our tests on over 100 crystals, our DFT code's and VASP's mean charges of an element differed by 0.01 e in the median, and by about 0.3 e at most, in perchlorates, where our DFT code's match a calculation with all the electrons."}, "notes": ["Sites are numbered by element in the order of the structure's list, and are given only where an element's atoms differ by 0.05 e or more.", "A Bader charge is not an oxidation state: in a salt it's usually smaller, and in an alloy it also counts how the atoms share the space.", "Our own script averages the atoms' charges, and gives any maximum of the density on a bond between two like atoms of a non-metal or metalloid to those atoms.", "The values leave out spin–orbit coupling."], "caution": "The crystal's structure or ground state is in some doubt; see the notes after the results.", "structure": {"cell": {"a": 3.171, "c": 24.954}, "sites": [["W", "1a", 0, 0, 0], ["W", "2h", "1/3", "2/3", 0.2503], ["Mo", "1b", 0, 0, 0.5], ["S", "2g", 0, 0, 0.1877], ["S", "2g", 0, 0, 0.3129], ["S", "2h", "1/3", "2/3", 0.0626], ["S", "2h", "1/3", "2/3", 0.4376]], "relaxed_in": "r²SCAN+rVV10", "starting_structure": "an ordered model of a disordered alloy, made by putting other elements into a structure from the Materials Project or the Crystallography Open Database and relaxing it with the learned potential PET-OMat"}, "values": {"mean_charges_e": {"W": 1.45, "Mo": 1.31, "S": -0.71}, "charges_of_unlike_sites_e": {"S1": -0.73, "S2": -0.73, "S3": -0.73, "S4": -0.66}, "mean_basin_volumes_Å3": {"W": 12.7, "Mo": 12.4, "S": 20.9}}, "ground_state": {"method": "r²SCAN+rVV10", "program": "our DFT code", "energy_above_hull_meV_per_atom": 0, "magnetic_order": "none"}, "notes_on_the_results": {"notes": ["The remaining notes are on the crystal's structure and ground state.", "At its size, the gap in r²SCAN+rVV10 is typically 20 to 40% too narrow, by our tests, and can be under half the real one."]}, "run_times": {"this_property": ["Our DFT code, r²SCAN+rVV10 single point with Bader charges (12 atoms, 288 k-points): 24 s on 4 vCPUs (AMD EPYC)."]}}